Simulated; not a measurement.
{"formula": "Ti2Nb4Ge3C3", "space_group": "C2/c", "property": "plasma frequency and Fermi velocity", "method": {"name": "r²SCAN", "program": "The DFT code and BoltzTraP2 26.3.1", "known_error": "In our tests on 28 metals, its plasma frequencies missed the measured ones by 13% in the median and were mostly too high, most of all in the magnets Fe and FeSn, at 1.7 and 2.6 times the measured."}, "notes": ["BoltzTraP2 interpolated the bands from 3655 irreducible k-points. The sums over the Fermi surface are at 300 K, without spin–orbit coupling. The plasma frequency is Drude's, unscreened. All electrons are taken to have one mean free path λ, which isn't calculated. Correlations that make electrons heavier are left out."], "structure": {"cell": {"a": 9.538, "b": 5.514, "c": 13.143, "beta": 104.01}, "sites": [["Ti", "8f", 0.0531, 0.0829, 0.9105], ["Nb", "8f", 0.1144, 0.4156, 0.0932], ["Nb", "8f", 0.2195, 0.417, 0.4068], ["Ge", "4e", 0, 0.5988, 0.25], ["Ge", "8f", 0.1592, 0.076, 0.2501], ["C", "4c", 0.25, 0.25, 0], ["C", "8f", 0.0816, 0.2449, 0.5]], "relaxed_in": "r²SCAN", "starting_structure": "a calculated one from the Open Quantum Materials Database"}, "values": {"plasma_frequency_eV": 3.95, "rms_fermi_velocity_1e5_m_per_s": 4.12, "resistivity_times_mean_free_path_1e-16_ohm_m2": 14.8, "lowest_plasma_frequency_eV": 2.96, "highest_plasma_frequency_eV": 4.42, "resistivity_times_mean_free_path_along_best_axis_1e-16_ohm_m2": 12.2, "resistivity_times_mean_free_path_along_worst_axis_1e-16_ohm_m2": 22.9}, "ground_state": {"method": "r²SCAN", "program": "dft", "energy_above_hull_meV_per_atom": 23, "magnetic_order": "none"}, "notes_on_the_results": {"notes": ["The plasma frequency is 4.42 eV at 3° from a, 4.30 along b and 2.96 at 3° from the normal to the ab plane, with a root mean square of 3.95. On their own k-mesh, these sums have 0.49 states per eV and atom at the Fermi level.", "The resistivity times λ is 12.2 × 10⁻¹⁶ Ω m² at 2° from a, 12.9 along b and 22.9 at 2° from the normal to the ab plane, with a harmonic mean of 14.8."]}, "run_times": {"this_property": ["r²SCAN single point with band energies, 13 runs (24 atoms, 144 k-points): from 19 s (bands at 70 k-points) to 96 s (bands at 914 k-points) on 16 vCPUs (AMD EPYC), summing to 15 min.", "BoltzTraP2, band interpolation and Boltzmann transport, 4 runs (24 atoms, 12 bands): from 5 s (70 irreducible k-points) to 10 s (1,357 irreducible k-points) on 4 vCPUs (AMD EPYC), summing to 27 s.", "BoltzTraP2, band interpolation and Boltzmann transport (24 atoms, 12 bands, 3,655 irreducible k-points): 48 s on 32 vCPUs (AMD EPYC).", "Together these used 4.4 vCPU-hours."]}}